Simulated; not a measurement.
{"material": "amorphous Si₆₈P₂₀K₁₂ oxide", "nominal_atomic_percent": {"K": 4.11, "O": 65.75, "P": 6.85, "Si": 23.29}, "how_its_cells_were_made": "The learned potential PET-MAD-S 1.6 cooled 6 melts of about 100 atoms (starting temperature 3800 to 4500 K) at 83 to 98 K/ps, with its pressure corrected to DFT's, to 45% of their starting temperature, and then to 300 K in a few ps. VASP, in r²SCAN+rVV10 without spin, then relaxed each glass's atoms and volume at 0 K. Springs kept the hot anions from pairing. So fast a quench leaves more disorder than a real glass has, and the composition may really crystallise or unmix.", "cell": "Number 6 of 6. One cell's values scatter about the glass's.", "atoms_in_the_cell": {"K": 5, "O": 66, "P": 7, "Si": 23}, "structure": {"method": "A learned potential's quench, last relaxed in r²SCAN+rVV10 by our DFT code.", "cubic_cell_side_angstrom": 11.382, "positions_angstrom": {"K": [[8.63, 0.72, 7.53], [11.35, 3.06, 6.68], [1.02, 4.98, 9.7], [9.63, 8.49, 10.18], [9.14, 10.14, 2.83]], "O": [[1.1, 2.45, 2.14], [7.34, 6.14, 6.23], [11.29, 10.3, 5.1], [0.37, 5.67, 7.27], [8.13, 6.68, 0.65], [5.19, 2.19, 10.65], [8.36, 4.35, 7.64], [4.58, 0.08, 4.86], [4.17, 5.31, 5.13], [1.52, 0.46, 0.8], [8.51, 8.09, 5.17], [6.49, 5.67, 2.46], [11.11, 4.34, 3.34], [5.81, 4.66, 7.63], [5.11, 7.72, 8.1], [10.23, 3.08, 8.99], [4.89, 8.09, 11.31], [7.13, 6.93, 9.65], [10.35, 5.86, 5.26], [4.85, 9.14, 2.25], [1.03, 9.2, 2.91], [5.53, 10.52, 0.24], [3.3, 0.49, 10.21], [1.04, 9.89, 7.52], [4.39, 2.68, 5.53], [3.31, 7.53, 6.2], [3.2, 9.93, 0.63], [2.5, 10.0, 4.93], [1.78, 7.41, 1.37], [7.61, 2.88, 3.25], [9.75, 9.87, 7.3], [10.64, 0.67, 1.94], [7.3, 8.09, 2.69], [5.26, 7.77, 4.44], [2.69, 3.12, 10.1], [5.85, 1.0, 2.73], [2.19, 3.73, 4.23], [10.78, 8.36, 1.21], [6.57, 10.15, 3.96], [7.01, 1.14, 5.1], [0.02, 7.96, 6.1], [9.48, 6.9, 7.28], [9.04, 6.02, 3.0], [1.31, 10.1, 10.18], [7.09, 0.38, 10.18], [1.83, 4.93, 1.96], [2.94, 6.88, 3.57], [9.33, 2.34, 5.37], [7.49, 8.31, 7.48], [6.19, 5.04, 11.32], [8.67, 4.94, 10.21], [4.32, 1.92, 8.26], [5.31, 3.47, 1.92], [4.16, 9.91, 6.94], [7.07, 3.78, 5.59], [6.56, 9.52, 9.52], [2.62, 3.56, 6.8], [7.58, 2.71, 9.5], [2.82, 8.5, 8.73], [4.11, 5.86, 1.4], [7.28, 2.14, 0.76], [0.13, 6.94, 3.18], [1.37, 0.33, 3.31], [2.75, 0.82, 6.51], [0.3, 7.83, 9.14], [7.97, 9.87, 0.25]], "P": [[6.88, 10.36, 10.79], [10.88, 6.59, 6.56], [8.22, 7.43, 6.44], [0.51, 8.0, 2.08], [4.61, 9.29, 0.71], [0.7, 0.95, 2.02], [7.05, 4.66, 6.86]], "Si": [[11.1, 9.57, 6.6], [3.36, 3.94, 5.36], [6.0, 0.29, 4.18], [3.47, 10.89, 5.87], [6.0, 8.75, 3.38], [6.49, 8.07, 8.76], [5.48, 4.99, 1.4], [3.79, 8.42, 7.48], [1.22, 3.83, 2.96], [6.51, 2.39, 2.17], [2.32, 10.97, 11.05], [3.76, 2.05, 9.84], [10.46, 5.78, 3.66], [7.49, 5.85, 10.79], [1.16, 10.3, 4.11], [6.75, 1.95, 10.63], [3.56, 2.19, 6.9], [2.73, 6.25, 2.1], [7.89, 2.53, 4.83], [1.28, 9.01, 8.92], [3.94, 6.9, 4.86], [7.77, 6.62, 2.22], [8.83, 3.72, 9.13]]}}, "density": {"method": "The volume that VASP's r²SCAN+rVV10 gave after the learned potential's quench.", "known_error": "It was 4% from the measured density (root mean square) in 45 oxide glasses and dense films.", "g_per_cm3": 2.38}, "thermal_conductivity": {"method": "Calculated by the harmonic theory of Allen and Feldman, in r²SCAN+rVV10 without spin, by our plane-wave PAW DFT code. That relaxed the cell's atoms again at its volume, to 0.003 eV/Å, and found its force constants by perturbation theory, at 500 eV and Γ. They were interpolated to 4×4×4 wavevectors, with the long-ranged forces of the Born charges. A mode's diffusivity sums its couplings to the others by the heat flux, and we gave that sum's delta function a Gaussian's standard deviation of 1.4 meV, which is four spacings of the lower half of the modes. The modes have Bose–Einstein statistics, and the structure is frozen at every temperature. Anharmonicity, the long free paths of sound waves, any electrons' heat and a film's interfaces are left out.", "known_error": "It usually reads low, and it failed its check on films. For about 55 bulk oxide glasses at room temperature, it gave a median 0.8 of the measured value, and 0.65 to 1.1 for eight in ten. About a quarter of those were measured as diffusivities, which we multiplied by our own heat capacities. For 19 oxide and nitride films the median was 0.8 too, but that range was 0.5 to 1.6, and it predicted the changes between one laboratory's films no better than assuming none. In–Zn and In–Ga–Zn oxides read 0.45 to 0.75, and no oxide of Hf or Zr could be checked. Other temperatures are nearly unchecked, and the cold values can be much lower still, as Si₃N₄'s was at 100 K.", "at_300_k_w_per_m_k": 0.794, "along_x_y_and_z_at_300_k_w_per_m_k": [0.652, 0.927, 0.805], "by_temperature_w_per_m_k": {"100 K": 0.427, "150 K": 0.57, "200 K": 0.669, "250 K": 0.741, "300 K": 0.794, "400 K": 0.869, "500 K": 0.917, "600 K": 0.949}}, "dielectric_response": {"method": "Perturbation theory in r²SCAN+rVV10 by our DFT code, on a shifted 2×2×2 mesh, with the ions' part from the harmonic modes at Γ. One soft mode can dominate that part in a cell.", "known_error": "These weren't themselves checked against measurements. In 356 oxide cells both constants were a median 2% above those of a method in VASP, whose static constant erred by about 25% against measured oxides. That one was 1.6 to 1.8 times too high for five of nine films with much La or Zr, and only 0.4 to 0.6 of the four highest measured constants, those of Nb₂O₅, SrTa₂O₆, LaLuO₃ and a bismuth borate.", "electronic_dielectric_constant": 2.24, "static_dielectric_constant": 7.63, "mean_born_charges_e": {"K": 1.2, "O": -1.58, "P": 3.46, "Si": 3.22}}, "run_times": ["r²SCAN+rVV10 relaxation, perturbation theory with a field and Allen–Feldman sums in our DFT code (101 atoms): 541 s on 16 vCPUs (AMD EPYC)."]}